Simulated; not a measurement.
{"formula": "UFe2Ni", "space_group": "P4/mmm", "property": "electric field gradients and quadrupole couplings", "method": {"name": "r²SCAN", "program": "our DFT code", "known_error": "In our tests on 74 crystals, none a known magnet or with a U, 83 quadrupole couplings lay typically 10% from the measured ones, but small ones can be far off, and in four salts with nearly degenerate d orbitals Fe's Mössbauer splittings were mostly 1.6 to 3 times too large."}, "notes": ["The gradients are for atoms at rest. Vzz is the tensor's principal value of largest size. A coupling is the size of eQVzz/h, for the isotope's tabulated quadrupole moment Q (Stone, IAEA, INDC(NDS)-0833, 2021).", "Spin–orbit coupling is left out, which can move the gradients at and beside U. In our tests it moved some heavy elements' by next to nothing, and Bi's in Bi₂Se₃ by over half.", "The gradient at Ni is less sure than the known error says. In our repeats of gradients over 0.3 × 10²¹ V/m² that passed our other checks, our DFT code's and VASP's sizes differed by over a quarter at 17 of 48 sites of Ni and 12 of 44 of Ir, against 4% of all others.", "The gradients are those of the magnetic state, whose order, uneven filling of the orbitals or slight distortion can give a site a gradient or an asymmetry that the structure's symmetry forbids. Where it makes a site's atoms differ, the largest is given. An NQR line leaves out the hyperfine field of that order, which would split it.", "The remaining notes are on the crystal's structure and ground state.", "r²SCAN puts the magnetic metals Cr, Fe and Co too low in energy beside many of their compounds, so one that has been made can seem unstable, most of all where that element is among its competing phases.", "A partly filled 5f shell has several states in r²SCAN, and a calculation can end in one that is up to 0.1 eV per atom above the lowest, with another gap and another ranking of the magnetic orders. In our tests, r²SCAN's volumes for metals with moments on uranium ran from 4% too small to 7% too large.", "DFT can miss strong correlation in the 5f bands of uranium, so the real states at the Fermi level may be quite different.", "r²SCAN can give a metal moments that are too large, or that the real one lacks, and can choose the wrong order."], "caution": "Some of these results are doubtful; see the notes after them.", "values": {"sites": {"U": {"Vzz_1e21_V_per_m2": null}, "Fe": {"Vzz_1e21_V_per_m2": -2.37, "asymmetry": 0.35}, "Ni": {"Vzz_1e21_V_per_m2": -5.05, "asymmetry": 0.0, "Vzz_axis": "along c", "isotope": "61Ni", "quadrupole_coupling_size_MHz": 19.8, "highest_NQR_line_MHz": 9.9}}}, "structure": {"cell": {"a": 3.828, "c": 3.715}, "sites": [["U", "1a", 0, 0, 0], ["Fe", "2e", 0, 0.5, 0.5], ["Ni", "1c", 0.5, 0.5, 0]], "relaxed_in": "r²SCAN", "starting_structure": "a calculated one from the Alexandria database"}, "ground_state": {"method": "r²SCAN", "program": "our DFT code", "energy_above_hull_meV_per_atom": 159, "magnetic_order": "ferrimagnetic"}, "notes_on_the_results": {"notes": ["In 10²¹ V/m², Vzz comes out as +24.0 (asymmetry 0.00) at U. That isn't given as a value, since the f shell may be partly filled, and this calculation can't be relied on for which of its orbitals are filled.", "By Löwdin's projections, Ni's d orbitals hold 8.77 electrons, and dxy + dx²−y² − (dxz + dyz)/2 − dz² is −0.07, with z along the axis of Vzz. These counts move charge from anions to cations, so they compare only between sites with like neighbours, and to about 0.03 electron. A positive imbalance makes Vzz more positive, but uneven p orbitals, which aren't counted, often outweigh it.", "At Fe, a coarser mesh of k-points may change the gradient by up to a quarter, or by 0.04 × 10²¹ V/m² where it is small.", "The remaining notes are on the crystal's structure and ground state.", "The ground state's moments on uranium are the spins alone, without the orbital moments that spin–orbit coupling brings. The real moments on uranium, and their order, may be quite different, and in many such metals they vanish."]}, "run_times": {"this_property": ["Our DFT code, r²SCAN single point with electric field gradients, 2 runs (4 atoms, spin-polarised): 73 s (6,750 k-points) and 2.6 min (18,000 k-points) on 16 vCPUs (Intel Xeon).", "Our DFT code, r²SCAN single point (4 atoms, 3,744 k-points, spin-polarised): 95 s on 4 vCPUs (Intel Xeon).", "Together these used 67 vCPU-minutes."]}}